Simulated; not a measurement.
{"formula": "Y3Pd2Al7", "space_group": "R-3m", "property": "relaxed structure and formation energy", "method": {"name": "r²SCAN", "program": "dft", "known_error": "On alloys and other crystals with few anions or none in our tests, it missed measured formation enthalpies by 0.05 eV per atom and volumes by 1.5% on average. Its competing phases and elements may have used any of our builds. Put on one zero, their energies agreed within 0.13 meV per atom in nine of ten, but about one magnetic run in fifty ended in another state."}, "notes": ["A learned potential took the relaxation's first steps, and DFT finished it. No distortion of lower symmetry was looked for, except any that an order of spins or orbitals brings, so the crystal may be unstable against one.", "The hull is built from a list of measured and predicted phases of these elements, in the same method. Most of those were relaxed by a learned potential and then loosely by DFT, which in a few left the potential's cell as it was.", "In our tests the cohesive energies of 22 transition metals missed by 0.4 eV per atom on average, and a compound carries its elements' errors in proportion.", "The states at the Fermi level are averaged over about 0.1 eV.", "A label such as Y1 counts that element's sites, in the structure's order.", "The formation energy is relative to hcp Y (ferromagnetic in r²SCAN, unlike the real metal; the moments lower that metal by about 40 meV per Y atom), fcc Pd (ferromagnetic in r²SCAN, unlike the real metal; the moments lower that metal by about 10 meV per Pd atom) and fcc Al.", "Our list of phases has no other structure of this formula, so none was compared."], "structure": {"cell": {"a": 5.488, "c": 25.96}, "sites": [["Y", "3a", 0, 0, 0], ["Y", "6c", 0, 0, 0.1437], ["Pd", "6c", 0, 0, 0.3355], ["Al", "3b", 0, 0, 0.5], ["Al", "18h", 0.1637, 0.8363, 0.2542]], "relaxed_in": "r²SCAN", "before_relaxation": {"source": "a calculated one from the Alexandria database", "space_group": "R-3m", "cell": {"a": 5.52, "c": 26.016}, "sites": [["Y", "3a", 0, 0, 0], ["Y", "6c", 0, 0, 0.1437], ["Pd", "6c", 0, 0, 0.3357], ["Al", "3b", 0, 0, 0.5], ["Al", "18h", 0.1633, 0.8367, 0.2537]]}}, "values": {"formation_energy_eV_per_atom": -0.747, "energy_above_hull_meV_per_atom": 0, "cohesive_energy_eV_per_atom": 4.56, "band_gap_eV": 0.0, "states_at_fermi_level_per_eV_per_atom": 0.44, "unenhanced_sommerfeld_coefficient_mJ_per_K2_per_mol_of_atoms": 1.04, "density_g_per_cm3": 4.92, "volume_Å3_per_atom": 18.81, "magnetic_order": "none", "dimensions_of_bonding": 3, "is_polar": false, "nearest_neighbours_Å": {"Pd–Al": 2.57, "Al–Al": 2.7, "Y–Pd": 3.17, "Y–Al": 3.22}, "neighbours": {"Y1": "6 Pd at 3.17 Å, 12 Al at 3.43 Å and 2 Y at 3.73 Å", "Y2": "12 Al (9 at 3.22 and 3 at 3.26 Å) and 4 Y (3 at 3.39 and 1 at 3.73 Å)", "Pd": "6 Al (3 at 2.57 and 3 at 2.62 Å), 3 Y at 3.17 Å and 3 Pd at 3.17 Å", "Al1": "6 Al at 2.79 Å and 6 Y at 3.22 Å [icosahedron]", "Al2": "2 Pd at 2.57 and 2.62 Å, 5 Al (2 at 2.70 and 3 at 2.79 Å) and 5 Y (2 at 3.22, 1 at 3.26 and 2 at 3.43 Å) [icosahedron]"}, "lowest_mixture_of_other_formulas": [{"formula": "YAl2", "space_group": "Fd-3m", "share_of_atoms": 0.5, "formation_energy_eV_per_atom": -0.581, "structure_is_from": "the Materials Project"}, {"formula": "YPd2Al3", "space_group": "P6/mmm", "share_of_atoms": 0.5, "formation_energy_eV_per_atom": -0.902, "structure_is_by_analogy": true}], "energy_above_that_mixture_meV_per_atom": -6}, "notes_on_the_results": {"notes": ["The relaxed crystal is itself among the listed phases, one from Alexandria.", "No lower state came from starting with parallel or opposed spins."]}, "run_times": {"relaxation_and_ground_state": ["The learned potential PET-MAD, first guess at the structure, which DFT may not use (12 atoms): 10 s on 4 vCPUs (Intel Xeon).", "r²SCAN single point, 8 runs (12 atoms): from 9 s (200 k-points, light settings) to 21 s (196 k-points, spin-polarised, light settings) on 4 vCPUs (AMD EPYC), summing to 2.0 min.", "r²SCAN single point, 4 runs (24 atoms, spin-polarised, light settings): from 12 s (98 k-points) to 24 s (100 k-points) on 16 vCPUs (AMD EPYC), summing to 71 s.", "r²SCAN relaxation, 2 runs (12 atoms, 4 steps): 9 s (196 k-points) and 16 s (500 k-points) on 16 vCPUs (AMD EPYC).", "r²SCAN single point with band energies (12 atoms, 196 k-points, bands at 98 k-points): 5 s on 16 vCPUs (AMD EPYC).", "Together these used 36 vCPU-minutes."]}}